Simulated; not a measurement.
{"formula": "Ni2Pt3Zn", "space_group": "P4/mmm", "property": "surface energy and work function", "of": {"face": "(1 0 0)", "terminations": ["Ni2Zn, with 3 Pt at 1.38 Å beneath it as cut", "3 Pt, with Ni2Zn at 1.38 Å beneath it as cut"]}, "method": {"name": "r²SCAN on a slab", "program": "dft", "known_error": "In our r²SCAN tests on four faces of Fe and Ni, work functions were 0.25 to 1.0 eV too low, and Fe's mean surface energy matched measurement; other magnets' are untested."}, "notes": ["The slab was started in the crystal's magnetic order, and no other was tried at the face.", "The surface stress is rough: in our test on one face of a metal, it went from 0.8 to 1.9 N/m with the mesh and the thickness.", "The moments are sizes, for each element's outermost atoms, however deep those lie. Each is within a sphere whose radius is about 0.4 of its atom's shortest bond, so a change in that bond at the face changes the value by that alone.", "The slab's two sides differ, so its energy and stress are their means, and any pair of numbers is in the order of the terminations.", "The slab is bare and stoichiometric. A learned potential (PET-OMat) chose its cut and starting positions, from which r²SCAN relaxed it, with its middle held. A reconstruction may have been missed, and no other thickness was tried.", "The values leave out spin–orbit coupling.", "The remaining notes are on the crystal's structure and ground state.", "r²SCAN can give a metal moments that are too large, or that the real one lacks, and can choose the wrong order."], "caution": "The crystal's structure or ground state is in some doubt; see the notes after the results.", "structure": {"cell": {"a": 2.758, "c": 10.63}, "sites": [["Ni", "2g", 0, 0, 0.1636], ["Pt", "1c", 0.5, 0.5, 0], ["Pt", "2h", 0.5, 0.5, 0.328], ["Zn", "1b", 0, 0, 0.5]], "relaxed_in": "r²SCAN", "starting_structure": "a calculated one from the Alexandria database", "slab": {"atoms": 24, "thickness_A": 11.0, "surface_cell": {"a": 2.76, "b": 10.63, "gamma": 90.0}}}, "values": {"mean_surface_energy_J_per_m2": 2.1, "work_function_eV": [4.07, 4.73], "mean_tensile_surface_stress_averaged_over_directions_N_per_m": 0.9, "outer_atoms_move_out_from_slab_middle_A": [{"Ni": -0.19, "Zn": -0.07}, {"Pt": -0.07}], "moment_within_spheres_of_topmost_atoms_μB": [{"Ni": 1.16, "Pt": 0.21}, {"Ni": 1.11, "Pt": 0.26}], "their_moment_within_spheres_in_the_crystal_μB": [{"Ni": 0.98, "Pt": 0.26}, {"Ni": 0.98, "Pt": 0.26}]}, "ground_state": {"method": "r²SCAN", "program": "dft", "energy_above_hull_meV_per_atom": 19, "magnetic_order": "ferromagnetic", "kind_of_order_is_decided_in_this_method": false}, "notes_on_the_results": {"notes": ["The cut breaks 27.3 Ni–Pt (2.61 to 2.62 Å), 13.6 Pt–Zn (2.67 Å), 10.2 Pt–Pt (2.76 Å), 6.8 Ni–Ni (2.76 Å) and 3.4 Zn–Zn (2.76 Å) bonds per nm², for the two new faces together.", "Another cut of this face gives 1.99 J/m².", "Another cut of this face gives 2.04 J/m².", "The remaining notes are on the crystal's structure and ground state.", "The magnetic order is undecided, since the lowest states are too close to rank with confidence."]}, "run_times": {"this_property": ["The learned potential PET-OMat, first guess at the structure, which DFT may not use (6 atoms): 15 s on 4 vCPUs (Intel Xeon).", "The learned potential PET-OMat, screening and relaxations of candidate slabs, 3 runs (at most 96 atoms): from 16 s (1 face) to 3.4 min (14 faces) on 16 vCPUs, summing to 4.6 min.", "r²SCAN relaxation in a fixed cell, 5 runs (spin-polarised, cell with vacuum): from 13 s (12 atoms, 98 k-points, 3 steps) to 4.6 min (30 atoms, 42 k-points, 5 steps) on 16 vCPUs, summing to 14 min.", "r²SCAN single point, 9 runs (spin-polarised): from 31 s (6 atoms, 2,880 k-points) to 5.0 min (48 atoms, 60 k-points, cell with vacuum) on 16 vCPUs, summing to 18 min.", "Together these used 9.8 vCPU-hours.", "These runs were for 5 cuts of its faces together."]}}